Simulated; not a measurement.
{"material": "amorphous Na₂Si₂O₅", "defect": "Cr in place of Si", "method": "These results are calculated by density functional theory, in the hybrid HSE06 unless a key names another functional. The film is modelled by 6 periodic cells, with no surface, which were chosen from 8 for a low energy, a wide gap and few dangling bonds. First the learned potential PET-MAD-S 1.6 quenched them from the melt at about 70 K/ps, with springs to keep hot anions from pairing. r²SCAN then aged each by keeping whichever of over 100 local disturbances lowered it, and r²SCAN+rVV10 relaxed it to zero stress. Plain r²SCAN then relaxed its atoms once more. Each site is a random Si atom of a cell. The film only relaxes about the defect, and isn't melted or annealed with it, so an impurity that was there during growth may be bonded otherwise. Our plane-wave PAW DFT code relaxed each charge at fixed volume and spin, first in r²SCAN (500 eV) from distorted starts and from the neighbouring charges' structures, and then in HSE06 (450 eV) from the best of those, at the k-point (¼, ¼, ¼), with Γ too for the band edges. Spin–orbit coupling and zero-point motion are left out. Charged cells have Kumagai and Oba's correction, and vertical levels that of Gake et al., both in our own code, with the film's dielectric constants from perturbation theory in r²SCAN, at Γ in one to three of its cells.", "known_error": "In our tests, mostly on vacancies, H and main-group guests in oxides and nitrides, a site's thermodynamic level in HSE06 moved by 0.05 eV in VASP at the same structures (root mean square), by 0.2 in a cell four times as large, and by 0.2 with 60% more starts, which moved a mean of six sites by 0.1. Most hardly moved, and a few by 1 eV or more. Those starts moved HSE06's vertical levels by 0.4 eV, and formation energies in both HSE06 and r²SCAN by 0.2, apart from two sites in Si₃N₄. Where we compared them, HSE06's gaps of such cells lay from about 1.5 eV under measured ones (SiO₂ and AlN) to about 1 over (Nb₂O₅), so whether a level near an edge is in a real film's gap isn't settled.", "check_against_measurements": "In HSE06, eleven vertical levels in amorphous oxides were 0.9 eV from measured absorption, photoemission and detrapping energies (root mean square), which misses our bar of 0.6, though an absorption also has the attraction that these leave out. The error in a change was 1.2 eV, against 2.1 for predicting none. HSE06's thermodynamic levels in two silicate glasses failed against redox potentials in melts: under 80% of pairs were in order, and changes were worse than predicting none. A melt compensates each charge and these cells don't, and the errors follow the defect's charge, by about 1 eV for each unit.", "warnings": ["Some of these results are doubtful; see the notes after them."], "definitions": "A level is the Fermi level at which two relaxed charges are equal in energy, whatever barrier lies between them. A vertical level keeps the atoms of its first charge, and has no attraction between electron and hole. Each method's edges are its own highest filled and lowest empty levels of the same cell with nothing added. They can be tail states, and they and the film's own traps can lie on the miscoordinated atoms that a fast quench leaves. U is the level at which a charge gains an electron less that at which it loses one. It is given only at sites where every carrier is on or beside the defect, and the spin on the Cr changes in both steps with no bond between anions made or broken, so its mean needn't be the difference of the mean levels. A carrier counts as spread if under about half of it lies in a sphere of 15 atoms' volume. So small a cell can't hold a shallow, hydrogen-like state. A state with no unpaired electron is spin-restricted. Each method has its own state of each charge, which is the lowest that it found, except that one with a spread carrier has to be 0.7 eV lower to count, and one with a carrier trapped elsewhere 0.5 eV. Charges that weren't tried can be lower, as the film itself can trap further carriers. A bond is any contact within 0.45 Å of the covalent radii's sum that no third atom bridges at over 80°. Formation energies have the Fermi level at the method's own valence edge, and exchange atoms with bcc Cr and Si. They leave out what the glass itself gained, where undoing the defect shows a gain. If the Cr held all the change, its formal valence would be the charge plus 4. An atom's spin or share is that in its Voronoi cell.", "charges_tried": ["+2", "+1", "0", "−1", "−2"], "site": "3 of 6", "place_angstrom": [10.92, 5.45, 3.09], "bonds_of_the_Si_that_was_there_in_r2scan": "O at 1.57, O at 1.64, O at 1.67, O at 1.68 Å", "the_host_cells_atoms_by_number_of_bonds_in_r2scan": {"Na": {"3": 1, "4": 9, "5": 6, "6": 5, "7": 1, "8": 1, "9": 1}, "O": {"2": 10, "3": 19, "4": 25, "5": 6}, "Si": {"4": 24}}, "structure_before_relaxing_made_from_the_r2scan_host": {"lattice_angstrom": [[11.726, -0.16, 0.045], [-0.163, 11.092, -0.391], [0.045, -0.4, 11.172]], "positions_angstrom": {"Na1": [10.15, 4.83, 6.68], "Na2": [8.24, 0.15, 3.08], "Na3": [-0.82, 2.87, 1.27], "Na4": [-0.97, 7.57, 6.07], "Na5": [9.3, 8.78, 8.56], "Na6": [8.58, 0.41, 10.31], "Na7": [4.86, 5.39, 2.1], "Na8": [0.09, 10.56, 0.36], "Na9": [3.92, 6.71, 7.91], "Na10": [9.65, 7.17, 12.12], "Na11": [5.98, 3.39, 4.16], "Na12": [5.21, 6.43, 5.03], "Na13": [2.58, 1.23, 10.83], "Na14": [5.59, 0.18, 4.48], "Na15": [7.4, 6.93, 7.27], "Na16": [3.8, 1.44, 6.95], "Na17": [7.78, 3.79, 1.48], "Na18": [0.71, 7.32, 8.41], "Na19": [12.5, 6.85, 0.68], "Na20": [11.96, -0.73, 5.98], "Na21": [5.41, 3.31, 10.87], "Na22": [2.1, 4.56, 1.48], "Na23": [8.47, 8.95, 5.21], "Na24": [2.21, 6.66, 4.6], "O25": [7.01, 9.41, 3.66], "O26": [5.62, 5.45, 7.0], "O27": [8.66, 6.6, 5.33], "O28": [2.68, 8.2, 8.91], "O29": [9.41, 6.09, 2.73], "O30": [-0.09, 5.04, 1.77], "O31": [2.33, 4.81, 8.26], "O32": [7.66, 0.63, 6.58], "O33": [2.31, 3.87, 5.8], "O34": [1.32, 10.49, 9.25], "O35": [4.25, 2.28, 4.95], "O36": [1.06, 1.59, 1.37], "O37": [9.23, 2.23, 3.08], "O38": [3.63, 1.3, 1.81], "O39": [6.4, 5.52, 0.56], "O40": [11.42, 8.59, 1.84], "O41": [8.61, 5.99, 10.5], "O42": [9.08, 2.75, 5.77], "O43": [11.89, 0.58, 7.87], "O44": [6.93, 8.44, 1.16], "O45": [0.28, 3.39, 7.26], "O46": [11.39, 2.34, 9.7], "O47": [9.06, 2.06, 8.34], "O48": [10.44, 9.05, 4.36], "O49": [6.94, 6.73, 3.29], "O50": [5.42, -0.73, 6.68], "O51": [6.39, 7.1, 9.88], "O52": [2.86, 9.48, 2.0], "O53": [6.84, 3.04, 7.09], "O54": [2.18, 2.24, 8.64], "O55": [1.68, 11.49, 3.22], "O56": [2.81, 10.18, 7.06], "O57": [7.53, 9.27, 7.27], "O58": [6.76, 4.55, 9.2], "O59": [7.96, 4.38, 4.0], "O60": [6.25, 9.66, 10.38], "O61": [9.5, 6.65, 8.04], "O62": [3.17, 3.64, 10.63], "O63": [11.1, 6.6, 10.21], "O64": [3.5, 10.16, 4.53], "O65": [10.55, 4.31, 4.26], "O66": [5.51, 1.45, 0.01], "O67": [4.56, 3.35, 8.37], "O68": [9.98, 4.37, 9.04], "O69": [4.86, 7.98, 2.77], "O70": [6.45, 0.27, 8.87], "O71": [5.53, 3.2, 1.93], "O72": [3.87, 10.59, 9.39], "O73": [10.42, 10.46, 9.63], "O74": [9.05, 2.94, -0.22], "O75": [0.68, 5.94, 6.52], "O76": [1.26, 9.01, 4.04], "O77": [6.19, 0.64, 2.47], "O78": [4.46, 8.02, 11.42], "O79": [2.25, 3.01, 3.31], "O80": [2.79, 6.78, 1.67], "O81": [11.68, 6.72, 3.8], "O82": [3.93, 7.94, 5.98], "O83": [11.41, 9.1, 7.52], "O84": [3.99, 4.86, 4.08], "Si85": [0.56, 2.22, 8.33], "Si86": [9.88, 5.96, 9.43], "Si87": [9.82, 2.87, 9.6], "Si88": [5.56, -0.18, 10.17], "Si89": [2.17, 1.59, 2.51], "Si90": [5.25, 1.65, 1.7], "Si91": [3.29, 3.5, 4.53], "Si92": [6.84, -0.52, 7.46], "Si93": [3.07, 3.6, 9.07], "Si94": [11.5, 8.36, 3.41], "Si95": [1.38, 4.58, 6.89], "Si96": [5.92, 4.17, 7.85], "Si97": [3.66, 8.09, 1.65], "Si98": [2.34, 10.04, 3.41], "Si99": [9.24, 3.3, 4.21], "Si100": [11.56, 10.34, 8.52], "Si101": [8.27, 6.02, 3.92], "Si102": [8.17, 2.13, 6.98], "Si103": [7.04, 5.65, 10.39], "Si104": [3.87, 9.5, 5.99], "Si105": [2.66, 9.73, 8.66], "Si106": [6.0, 8.19, 11.02], "Si107": [6.48, 8.24, 2.76], "Cr108": [10.92, 5.45, 3.09]}}, "gap_in_hse06_ev": 5.13, "gap_in_r2scan_ev": 4.05, "levels": [{"charges": "+2/+1", "above_valence_edge_in_hse06_ev": -0.09, "below_conduction_edge_in_hse06_ev": 5.22, "above_valence_edge_in_r2scan_ev": -1.07, "notes_on_hse06": ["Here it lies below the valence edge, so charge +2 is at best metastable.", "Here a carrier lies mainly on the film's atoms beyond the defect's first neighbours at charge +2, in a trap that the film has anyway or that the defect made."]}, {"charges": "+1/0", "above_valence_edge_in_hse06_ev": 0.78, "below_conduction_edge_in_hse06_ev": 4.35, "above_valence_edge_in_r2scan_ev": 0.43}, {"charges": "0/−1", "above_valence_edge_in_hse06_ev": 3.75, "below_conduction_edge_in_hse06_ev": 1.38, "above_valence_edge_in_r2scan_ev": 3.18}, {"charges": "−1/−2", "above_valence_edge_in_hse06_ev": 5.15, "below_conduction_edge_in_hse06_ev": -0.02, "above_valence_edge_in_r2scan_ev": 4.47, "notes_on_hse06": ["Here it lies above the conduction edge, so charge −2 is at best metastable."]}], "vertical_levels": [{"from_charge": "+1", "to_charge": "0", "above_valence_edge_in_hse06_ev": 2.16, "below_conduction_edge_in_hse06_ev": 2.97}, {"from_charge": "0", "to_charge": "−1", "above_valence_edge_in_hse06_ev": 5.46, "below_conduction_edge_in_hse06_ev": -0.33, "notes_on_hse06": ["Here it lies within the conduction band."]}, {"from_charge": "−1", "to_charge": "0", "above_valence_edge_in_hse06_ev": 1.45, "below_conduction_edge_in_hse06_ev": 3.67}, {"from_charge": "−2", "to_charge": "−1", "above_valence_edge_in_hse06_ev": 3.51, "below_conduction_edge_in_hse06_ev": 1.62}], "u_by_charge_in_hse06_ev": {"0": 2.97, "−1": 1.4}, "states_in_hse06": [{"charge": "+2", "unpaired_electrons": 2, "carriers": "some trapped elsewhere in the film", "formation_energy_in_r2scan_ev": 3.7, "correction_included_in_hse06_ev": 1.21, "bonds_of_the_added_Cr": "O at 1.56, O at 1.69, O at 1.76, O at 1.77 Å", "atoms_with_most_spin": [{"atom": "Cr108", "spin": 1.0}, {"atom": "O77", "spin": 0.58, "from_the_added_atom_angstrom": 6.7, "bonds": "Si at 1.61, Na at 2.23, Na at 2.38 Å"}, {"atom": "O71", "spin": 0.41, "from_the_added_atom_angstrom": 5.9, "bonds": "Si at 1.59, Na at 2.33, Na at 2.44, Na at 2.58, Na at 2.59 Å"}], "other_minima": [{"uncorrected_energy_over_this_in_hse06_ev": 0.79, "unpaired_electrons": 0, "carriers": "on or beside the defect"}], "unpaired_electrons_tried_in_either_method": [0, 2], "starts": {"HSE06": 2, "r²SCAN": 14}, "largest_force_ev_per_angstrom": 0.033, "relaxed_positions_of_atoms_that_moved_over_0.15_angstrom": {"Na2": [8.41, 0.06, 3.23], "Na3": [-0.93, 2.64, 1.2], "Na7": [5.05, 5.42, 2.2], "Na8": [-0.01, 10.72, 0.29], "Na10": [9.82, 7.13, 12.05], "Na11": [6.0, 3.56, 4.61], "Na14": [5.58, 0.25, 4.66], "Na16": [3.49, 1.47, 6.77], "Na18": [0.61, 7.31, 8.29], "Na19": [12.95, 7.51, 0.13], "Na20": [11.72, -0.6, 5.94], "Na21": [5.5, 3.25, 10.75], "Na22": [2.2, 4.76, 1.31], "O27": [8.81, 6.55, 5.31], "O28": [2.52, 8.16, 9.12], "O30": [-0.12, 4.89, 1.79], "O39": [6.51, 5.37, 0.57], "O40": [11.49, 8.74, 1.72], "O48": [10.32, 9.15, 4.17], "O51": [6.28, 7.02, 9.97], "O52": [3.0, 9.58, 2.18], "O56": [2.83, 10.14, 7.24], "O61": [9.68, 6.67, 8.04], "O63": [11.18, 6.43, 10.24], "O64": [3.39, 10.3, 4.72], "O71": [5.71, 3.08, 2.09], "O72": [3.83, 10.51, 9.58], "O75": [0.76, 5.94, 6.37], "O76": [1.16, 9.19, 4.03], "O77": [6.23, 0.8, 2.6], "O79": [2.28, 3.15, 3.2], "O80": [2.67, 6.92, 1.78], "O81": [11.71, 6.87, 3.67], "Si94": [11.49, 8.56, 3.28], "Si97": [3.66, 8.13, 1.81], "Si98": [2.33, 10.18, 3.51], "Si105": [2.6, 9.69, 8.81]}}, {"charge": "+1", "unpaired_electrons": 1, "carriers": "on or beside the defect", "lowest_of_the_charges_tried_at_fermi_levels": "below 0.78 eV", "formation_energy_in_r2scan_ev": 2.63, "correction_included_in_hse06_ev": 0.37, "bonds_of_the_added_Cr": "O at 1.56, O at 1.69, O at 1.76, O at 1.77 Å", "atoms_with_most_spin": [{"atom": "Cr108", "spin": 1.0}], "other_minima": [{"uncorrected_energy_over_this_in_hse06_ev": 0.5, "unpaired_electrons": 3, "carriers": "some trapped elsewhere in the film"}], "unpaired_electrons_tried_in_either_method": [1, 3], "starts": {"HSE06": 3, "r²SCAN": 13}, "largest_force_ev_per_angstrom": 0.024, "relaxed_positions_of_atoms_that_moved_over_0.15_angstrom": {"Na3": [-0.96, 2.6, 1.23], "Na8": [0.02, 10.69, 0.32], "Na10": [9.83, 7.11, 12.06], "Na16": [3.67, 1.49, 6.84], "Na18": [0.62, 7.31, 8.28], "Na19": [13.0, 7.44, 0.1], "Na20": [11.81, -0.65, 5.94], "Na22": [2.25, 4.7, 1.39], "O27": [8.79, 6.51, 5.32], "O28": [2.53, 8.15, 9.1], "O30": [-0.13, 4.83, 1.76], "O40": [11.51, 8.7, 1.74], "O52": [2.99, 9.55, 2.13], "O56": [2.83, 10.1, 7.21], "O61": [9.67, 6.66, 8.04], "O63": [11.2, 6.42, 10.22], "O64": [3.42, 10.25, 4.68], "O65": [10.56, 4.16, 4.29], "O72": [3.86, 10.48, 9.54], "O81": [11.79, 6.78, 3.63], "Si94": [11.55, 8.48, 3.3], "Cr108": [11.04, 5.37, 3.09]}}, {"charge": "0", "unpaired_electrons": 2, "carriers": "on or beside the defect", "lowest_of_the_charges_tried_at_fermi_levels": "above 0.78 eV and below 3.75 eV", "formation_energy_in_r2scan_ev": 3.05, "bonds_of_the_added_Cr": "O at 1.62, O at 1.78, O at 1.82, O at 1.83 Å", "atoms_with_most_spin": [{"atom": "Cr108", "spin": 1.88}], "unpaired_electrons_tried_in_either_method": [0, 2], "starts": {"HSE06": 1, "r²SCAN": 15}, "largest_force_ev_per_angstrom": 0.043, "relaxed_positions_of_atoms_that_moved_over_0.15_angstrom": {"Na16": [3.66, 1.47, 6.85], "Na19": [12.61, 7.07, 0.58], "Na20": [11.78, -0.64, 5.94], "Na22": [2.25, 4.64, 1.42], "O30": [0.01, 4.99, 1.66], "O65": [10.56, 4.15, 4.31], "O76": [1.17, 9.2, 4.05], "O81": [11.77, 6.87, 3.74]}}, {"charge": "−1", "unpaired_electrons": 3, "carriers": "on or beside the defect", "lowest_of_the_charges_tried_at_fermi_levels": "above 3.75 eV", "formation_energy_in_r2scan_ev": 6.23, "correction_included_in_hse06_ev": 0.22, "bonds_of_the_added_Cr": "O at 1.72, O at 1.89, O at 1.91, O at 2.02 Å", "atoms_with_most_spin": [{"atom": "Cr108", "spin": 2.78}], "unpaired_electrons_tried_in_either_method": [1, 3], "starts": {"HSE06": 1, "r²SCAN": 18}, "largest_force_ev_per_angstrom": 0.031, "relaxed_positions_of_atoms_that_moved_over_0.15_angstrom": {"Na1": [9.78, 4.98, 6.85], "Na2": [7.95, -0.03, 2.78], "Na4": [-0.89, 7.57, 5.94], "Na9": [3.81, 6.64, 7.75], "Na10": [9.62, 7.14, 12.3], "Na11": [5.85, 3.21, 4.16], "Na13": [2.41, 1.23, 10.8], "Na14": [5.92, 0.24, 4.49], "Na15": [7.25, 7.01, 7.29], "Na17": [7.84, 4.03, 1.47], "Na18": [0.61, 7.29, 8.53], "Na22": [2.19, 4.64, 1.38], "Na24": [2.25, 6.62, 4.08], "O29": [9.25, 6.04, 2.79], "O30": [0.05, 5.0, 1.61], "O31": [2.28, 4.73, 8.1], "O32": [7.8, 0.64, 6.72], "O33": [1.96, 4.4, 5.48], "O35": [3.94, 2.51, 5.17], "O36": [0.93, 1.5, 1.42], "O37": [7.87, 1.84, 3.91], "O38": [3.49, 1.47, 1.66], "O39": [6.22, 5.54, 0.55], "O41": [8.59, 5.74, 10.77], "O42": [9.1, 2.91, 5.97], "O45": [0.33, 3.21, 7.11], "O47": [9.06, 2.13, 8.48], "O49": [6.86, 6.75, 3.45], "O51": [6.54, 7.14, 9.95], "O59": [7.76, 4.42, 4.23], "O61": [9.16, 6.57, 8.31], "O63": [10.94, 6.76, 10.31], "O65": [10.08, 3.43, 3.51], "O68": [10.14, 4.39, 9.22], "O72": [3.94, 10.42, 9.37], "O74": [9.2, 2.89, -0.1], "O75": [0.23, 5.86, 6.83], "O77": [5.82, 0.36, 2.32], "O82": [4.18, 7.99, 5.98], "Si86": [9.78, 5.94, 9.62], "Si87": [9.93, 2.87, 9.7], "Si91": [3.08, 3.66, 4.51], "Si95": [1.16, 4.61, 6.85], "Si99": [8.76, 3.06, 4.33], "Cr108": [10.92, 5.22, 3.1]}}, {"charge": "−2", "unpaired_electrons": 4, "carriers": "on or beside the defect", "formation_energy_in_r2scan_ev": 10.7, "correction_included_in_hse06_ev": 0.98, "bonds_of_the_added_Cr": "O at 1.86, O at 1.99, O at 1.99, O at 2.09 Å", "atoms_with_most_spin": [{"atom": "Cr108", "spin": 3.61}], "other_minima": [{"uncorrected_energy_over_this_in_hse06_ev": 0.2, "unpaired_electrons": 2, "carriers": "some trapped elsewhere in the film"}], "unpaired_electrons_tried_in_either_method": [0, 2, 4], "starts": {"HSE06": 2, "r²SCAN": 24}, "largest_force_ev_per_angstrom": 0.043, "relaxed_positions_of_atoms_that_moved_over_0.15_angstrom": {"Na1": [9.8, 5.06, 6.76], "Na2": [8.0, 0.04, 2.96], "Na3": [-0.58, 2.99, 1.42], "Na4": [-0.81, 7.59, 5.84], "Na6": [8.72, 0.48, 10.23], "Na7": [5.04, 5.46, 2.23], "Na10": [9.56, 7.18, 12.33], "Na11": [5.81, 3.3, 4.17], "Na12": [4.93, 6.33, 5.07], "Na14": [5.82, 0.35, 4.48], "Na15": [7.2, 7.06, 7.21], "Na16": [3.97, 1.37, 7.04], "Na17": [8.05, 4.19, 1.47], "Na18": [0.62, 7.32, 8.54], "Na19": [12.35, 6.77, 0.84], "Na20": [11.98, -0.62, 5.87], "Na22": [2.42, 4.52, 1.35], "Na24": [1.78, 6.07, 3.54], "O29": [8.97, 6.09, 2.74], "O30": [0.4, 4.93, 1.89], "O31": [2.33, 4.72, 8.12], "O32": [7.92, 0.66, 6.79], "O33": [2.02, 4.39, 5.51], "O35": [3.97, 2.48, 5.2], "O36": [0.99, 1.4, 1.44], "O37": [7.65, 1.87, 4.14], "O38": [3.54, 1.48, 1.72], "O39": [6.23, 5.56, 0.55], "O40": [11.37, 8.77, 1.79], "O41": [8.61, 5.72, 10.76], "O42": [9.19, 2.94, 5.94], "O44": [6.94, 8.44, 1.33], "O45": [0.37, 3.23, 7.11], "O46": [11.57, 2.3, 9.64], "O47": [9.16, 2.19, 8.47], "O48": [10.42, 9.3, 4.27], "O49": [6.7, 6.8, 3.61], "O50": [5.53, -0.44, 6.66], "O51": [6.57, 7.18, 9.99], "O54": [2.26, 2.14, 8.53], "O55": [1.86, 11.52, 3.32], "O59": [7.69, 4.48, 4.39], "O60": [6.38, 9.71, 10.48], "O61": [9.12, 6.56, 8.31], "O63": [10.92, 6.82, 10.31], "O64": [3.63, 10.04, 4.52], "O65": [9.79, 3.34, 3.27], "O68": [10.25, 4.43, 9.23], "O72": [3.97, 10.41, 9.39], "O74": [9.3, 2.93, -0.11], "O75": [0.28, 5.89, 6.85], "O77": [5.89, 0.36, 2.29], "O79": [2.1, 2.97, 3.34], "O81": [11.51, 6.91, 3.7], "O82": [4.5, 8.08, 6.24], "O84": [3.88, 4.81, 3.87], "Si85": [0.64, 2.13, 8.24], "Si86": [9.79, 5.97, 9.61], "Si87": [10.03, 2.91, 9.7], "Si91": [3.08, 3.59, 4.52], "Si95": [1.21, 4.63, 6.86], "Si99": [8.63, 3.09, 4.34], "Si101": [8.12, 6.06, 4.09], "Si102": [8.3, 2.21, 7.09], "Si104": [4.12, 9.57, 6.01], "Si106": [6.1, 8.25, 11.14], "Si107": [6.39, 8.26, 2.92], "Cr108": [10.72, 5.2, 3.07]}}], "notes_on_the_results": {"warnings": ["HSE06 often shares a hole between two O in silica, as at five of our six sites of Al there, where spin resonance finds it on one."]}}